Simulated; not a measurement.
{"formula": "HfTaAs", "space_group": "Pnma", "property": "optical response and colour of a metal", "method": {"name": "r²SCAN", "program": "dft", "known_error": "In our tests on 21 metals, its reflectance near 633 nm missed the measured one by 4 percentage points in the median, but by 19 to 28 in copper, TiN and AuAl₂, and in an earlier test by 38 in VN."}, "notes": ["The spectrum is that of independent particles, without local fields or spin–orbit coupling. The free electrons' damping isn't calculated, but taken as 0.1 eV. The transitions between bands are smeared by 0.1 eV, and their lifetimes, which would smooth peaks and dips, are left out.", "A reflectance is a flat surface's at normal incidence, and the colour is that of its mirror reflection in daylight. They and ε are means over polarisations. The film is free-standing and has that mean ε, and the sunlight is AM1.5G. The sphere is far smaller than the wavelength, and a value for a range is a mean over photon energy.", "The lowest plasmon is taken as the first energy at which ε₁ rises through zero with an ε₂ under 2, or under 5 if that zero is sharp. The strongest peak of energy loss can lie far higher. Over 8 eV ε₁ often grazes zero, so the plasmon can be many eV wide, and another zero could have counted. Its energy hasn't been tested against measurement."], "structure": {"cell": {"a": 7.027, "b": 3.569, "c": 8.513}, "sites": [["Hf", "4c", 0.0379, 0.25, 0.165], ["Ta", "4c", 0.1378, 0.25, 0.5599], ["As", "4c", 0.2585, 0.25, 0.8546]], "relaxed_in": "r²SCAN", "starting_structure": "a calculated one from the Open Quantum Materials Database"}, "values": {"unscreened_plasma_energy_of_free_electrons_eV": 3.33, "least_unscreened_plasma_energy_over_polarisations_eV": 3.0, "polarisation_of_plasmon_and_onset": "along a", "lowest_plasmon_eV": 20.62, "interband_onset_eV": null, "reflectance_percent": {"450 nm": 50, "550 nm": 53, "633 nm": 53, "650 nm": 53}, "permittivity_at_633_nm": {"ε1": 5.2, "ε2": 23}, "interband_ε2": {"0.5 eV": 68, "0.75 eV": 41, "1 eV": 31, "1.25 eV": 27, "1.5 eV": 24, "2 eV": 23, "3 eV": 15, "5 eV": 13}, "colour_CIELAB": {"L*": 78, "a*": -1, "b*": 3, "C*": 3}, "sunlight_absorbed_by_an_opaque_piece_percent": 45, "daylight_through_a_10_nm_film_percent": 20, "width_of_hyperbolic_range_eV": 0.0, "absorption_of_a_small_sphere_in_water_um2_per_um3": {"400 to 700 nm": 13, "700 to 1350 nm": 4.9}, "mean_interband_ε2_from_800_to_2500_nm": 35}, "ground_state": {"method": "r²SCAN", "program": "dft", "energy_above_hull_meV_per_atom": 0, "magnetic_order": "none"}, "notes_on_the_results": {"notes": ["The free electrons' plasma energy is 3.33 eV (3.5 along a, 3.0 along b and 3.4 along c). The plasmon is given for light polarised along a, where the crystal conducts best. That polarisation's ε₁ first rises through zero at 1.27 eV, but with an ε₂ of 27 that is too damped to count as a plasmon. The lowest zero that is sharp, or has little loss, is the plasmon at 20.62 eV.", "For light polarised along a, the ε₂ of the transitions between bands is already over 1 at 0.3 eV, the lowest energy that is looked at, so no onset is given. A clear window, in which it stays under 1 just above the plasmon, is looked for only where the plasmon lies under 5 eV.", "At 633 nm, depending on the polarisation, it reflects 53% along a, 54% along b and 50% along c, a contrast of 4 points.", "The absorption of a small sphere of it in water has no strong, clear peak between 0.5 and 5 eV, but rises to 38 μm² per μm³ by 5 eV. The sphere's plasmon needs ε₁ near −3.5 and a small ε₂.", "From 4.81 eV to 5.62 eV, ε₁ is negative for one polarisation and positive for another, and that is the widest of several such stretches. But to count as hyperbolic it has to be larger in size than ε₂ in both, and no such range is 0.05 eV wide. Within that stretch it comes nearest at 5.13 eV, where ε is 0.87 + 13i along a, −0.86 + 13i along b and 0.41 + 12i along c."]}, "run_times": {"this_property": ["r²SCAN single point with independent-particle optics (12 atoms, 280 k-points, 140-point k-mesh for the optics, 213 bands, k·p interpolation between the k-points): 2.9 min on 4 vCPUs (Intel Xeon 6975P-C)."]}}